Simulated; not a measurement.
{"formula": "Ti4CoNi", "space_group": "P4/mcc", "property": "orbital make-up of the electronic states", "method": {"name": "r²SCAN, with Löwdin's projections of the states", "program": "our DFT code", "known_error": "In our tests on 61 crystals, our DFT code and VASP agreed within 0.05 eV on a centre and 1 point on a share nine times in ten, but another choice of orbitals often changes a share by 10 to 60% of itself, and typically moves a centre by 0.1 eV, or by 0.3 for an early metal's d and 0.7 for a metal's p."}, "notes": ["Our DFT code projects the states on free atoms' orbitals, made orthogonal by Löwdin's method, and our own script averages over energy, so counts and shares are approximate.", "A shell's centre is the mean energy of the middle 80% of its filled states, over all its element's atoms, and its marks are the means around their 10% and 90% points. Its count includes its share of the bonds, so a formally empty shell has one too.", "Energies are from the Fermi level, and states are counted down to −12 eV, or −17 for Ti 3d. A shell may have gaps between its marks, so its centre is a mean and needn't be a level. Weight in a distant band can pull a mark far out, and the centre too.", "Densities of states are of both spins, and are converged to about 5%, except beside narrow peaks and in dips. Those at the Fermi level are averaged over about 0.1 eV, so beside a steep edge they take in its tail.", "The rest of the states lies in shells that aren't named, such as most elements' outer s, or in no orbital, as between the atoms. Most metals' empty p shells aren't projected on, so their neighbours' counts and shares take in part of that weight.", "The remaining notes are on the crystal's structure and ground state.", "r²SCAN puts the magnetic metals Cr, Fe and Co too low in energy beside many of their compounds, so one that has been made can seem unstable, most of all where that element is among its competing phases."], "caution": "The crystal's structure or ground state is in some doubt; see the notes after the results.", "values": {"filled_shells": {"Ti 3d": {"electrons_per_atom": 2.9, "centre_eV": -1.49, "lower_mark_eV": -3.5, "upper_mark_eV": -0.2}, "Co 3d": {"electrons_per_atom": 7.9, "centre_eV": -2.31, "lower_mark_eV": -3.3, "upper_mark_eV": -1.1}, "Ni 3d": {"electrons_per_atom": 8.8, "centre_eV": -2.66, "lower_mark_eV": -3.6, "upper_mark_eV": -1.5}}, "states_at_the_fermi_level_per_eV_per_atom": 1.15, "mean_states_per_eV_per_atom_in_ranges_from_the_fermi_level": {"−1.5 to 0 eV": 1.13, "−0.3 to 0 eV": 1.43, "0 to 0.3 eV": 1.15, "0 to 1.5 eV": 1.22}, "shares_at_the_fermi_level_percent": {"Ti 3d": 74, "Co 3d": 9, "Ni 3d": 5, "the rest": 12}, "states_at_the_fermi_level_per_eV_per_atom_of_its_element": {"Ti 3d": 1.28, "Co 3d": 0.64, "Ni 3d": 0.32}}, "structure": {"cell": {"a": 5.912, "c": 5.05}, "sites": [["Ti", "8m", 0.1621, 0.328, 0], ["Co", "2a", 0, 0, 0.25], ["Ni", "2c", 0.5, 0.5, 0.25]], "relaxed_in": "r²SCAN", "starting_structure": "a calculated one from the Alexandria database"}, "ground_state": {"method": "r²SCAN", "program": "our DFT code", "energy_above_hull_meV_per_atom": 66, "magnetic_order": "antiferromagnetic", "kind_of_order_is_decided_in_this_method": false}, "notes_on_the_results": {"notes": ["Within 1.5 eV of the Fermi level the density of states, per eV and atom and averaged over about 0.1 eV, is highest (1.77) at −0.25 eV. Within 1.5 eV of the Fermi level it is lowest (0.58) at −1.05 eV.", "The remaining notes are on the crystal's structure and ground state.", "Another structure of this formula, one from OQMD in space group P4/mmm, lies 57 meV per atom below the crystal.", "The magnetic order is undecided, since the lowest states are too close to rank with confidence. DFT often gives a metal weak moments that the real one lacks, so this one's may not be real."]}, "run_times": {"this_property": ["Our DFT code, r²SCAN single point with density of states (24 atoms, 175 k-points, 832-point k-mesh for the density of states, spin-polarised): 2.6 min on 16 vCPUs (Intel Xeon)."]}}